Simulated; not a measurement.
{"formula": "CrSeS", "space_group": "P2_1/m", "property": "plasma frequency and Fermi velocity", "method": {"name": "r²SCAN+rVV10", "program": "The DFT code and BoltzTraP2 26.3.1", "known_error": "In our tests on 28 metals, its plasma frequencies missed the measured ones by 13% in the median and were mostly too high, most of all in the magnets Fe and FeSn, at 1.7 and 2.6 times the measured."}, "notes": ["BoltzTraP2 interpolated the bands from 1264 irreducible k-points. The sums over the Fermi surface are at 300 K, without spin–orbit coupling. The plasma frequency is Drude's, unscreened. All electrons are taken to have one mean free path λ, which isn't calculated. Correlations that make electrons heavier are left out.", "These are the figures of the magnetic order that is given, and can change much with that order.", "The remaining notes are on the crystal's structure and ground state.", "Without a U, r²SCAN+rVV10 can turn an insulating sulfide or selenide with moments into a metal, as r²SCAN did GaV₄S₈ in our tests, though most such metals had no gap in HSE06 either.", "r²SCAN+rVV10 can give a metal moments that are too large, or that the real one lacks, and can choose the wrong order."], "caution": "The crystal's structure or ground state is in some doubt; see the notes after the results.", "structure": {"cell": {"a": 5.99, "b": 3.424, "c": 5.499, "beta": 89.48}, "sites": [["Cr", "2e", 0.2242, 0.25, 0.0042], ["Se", "2e", 0.5751, 0.25, 0.2488], ["S", "2e", 0.9173, 0.25, 0.7495]], "relaxed_in": "r²SCAN+rVV10", "starting_structure": "a calculated one from the Alexandria database"}, "values": {"plasma_frequency_eV": 3.05, "rms_fermi_velocity_1e5_m_per_s": 3.64, "resistivity_times_mean_free_path_1e-16_ohm_m2": 20.6, "lowest_plasma_frequency_eV": 2.63, "highest_plasma_frequency_eV": 3.67, "resistivity_times_mean_free_path_along_best_axis_1e-16_ohm_m2": 14.5, "resistivity_times_mean_free_path_along_worst_axis_1e-16_ohm_m2": 27.5, "spin_polarisation_of_current_percent": 26}, "ground_state": {"method": "r²SCAN+rVV10", "program": "dft", "energy_above_hull_meV_per_atom": 103, "magnetic_order": "ferromagnetic"}, "notes_on_the_results": {"notes": ["The plasma frequency is 3.67 eV along b, 2.74 at 10° from [10−1] and 2.63 at 5° from [101], with a root mean square of 3.05.", "The resistivity times λ is 14.5 × 10⁻¹⁶ Ω m² along b, 24.9 at 6° from the normal to the bc plane and 27.5 at 6° from c, with a harmonic mean of 20.6.", "The mean plasma frequency is 2.42 eV for the majority spin and 1.85 eV for the minority spin, which add in squares. In these sums the two spins have 0.39 and 0.11 states per eV and atom, with root-mean-square velocities of 3.28 and 4.67 × 10⁵ m/s. With one relaxation time, the current's spin polarisation is 26%, in favour of the majority spin.", "The remaining notes are on the crystal's structure and ground state.", "The crystal's relaxation moved far from the starting structure."]}, "run_times": {"this_property": ["r²SCAN+rVV10 single point with band energies, 6 runs (6 atoms, 770 k-points, spin-polarised): from 16 s (bands at 186 k-points) to 27 s (bands at 320 k-points) on 16 vCPUs (AMD EPYC), summing to 2.0 min.", "BoltzTraP2, band interpolation and Boltzmann transport, 3 runs (6 atoms, 8 bands): from 4 s (186 irreducible k-points) to 8 s (1,264 irreducible k-points) on 4 vCPUs, summing to 16 s.", "Together these used 34 vCPU-minutes."]}}